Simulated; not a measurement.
{"film": "amorphous Ga–Zn oxide (Ga:Zn = 2:1)", "defect": "one H in an oxygen vacancy", "method": "Plane-wave PAW DFT in VASP 6.6.1, with the potentials In_d, Ga_d_GW, Zn, O and H, at 450 eV, in a periodic amorphous cell of about 72 metal atoms, made self-consistent at the one k-point (¼, ¼, ¼). Each run begins with a rough one in PBEsol, which in a charged cell gives a BRMIX warning, as it starts from neutral atoms. Every run is a single point at a structure that r²SCAN relaxed in our DFT code, in a cell that a learned potential had quenched. A defect's structure is a minimum from a search about one site. It needn't be the lowest there, nor its charge the stable one. The cell has one defect for about 100 O, and a uniform background cancels any charge. Its O are matched to the perfect film's by the least movement, which also names any vacant site, and a distance from the defect is from the nearest of that site and its H. r²SCAN and LAK are meta-GGAs, and HSE06 is a screened hybrid. A shift is a core electron's binding energy, as XPS sees it, less its element's mean in the perfect cell. An initial-state shift has no hole, and is that of the depth of r²SCAN's 1s level, for the metals too. A shift with the hole comes from the cost in total energy of taking an electron from one atom's O 1s, In 3d, Ga 2p or Zn 2p shell and out of the cell, while the valence electrons relax, without spin, and the atoms and the other core electrons are held. That cost less the 1s level's depth is set against its mean over eight O, or two atoms of that metal, drawn at random from the perfect cell, and the difference is added to the initial-state shift. A defect's cell is aligned with the perfect one on the levels of the half of the atoms that lie furthest from the defect. The atoms described are any hydroxyl's O, the nearest metal to any H on metal and, where electrons are trapped, the nearby metal or pair of metals whose spheres gain most s electrons in r²SCAN. Beside an H, those must also match the metals that hold the electrons in our DFT code. If that leaves no O or no metal, the most changed one is added, which is that within 4 Å whose 1s level the defect moves most, up or down. In, Ga and Zn count as bonded to O within 2.65, 2.35 and 2.5 Å, and to H within 2.45, 2.2 and 2.25, and H to O within 1.3.", "film's_making": "The film is modelled by 8 cubic, periodic and stoichiometric cells of 168 atoms, with no surface and no hydrogen of their own. A learned potential cooled each from a melt, at 10 K/ps from 1,900 to 700 K, at no pressure. r²SCAN relaxed the cells to zero pressure, though a cube keeps a shear stress of about 1 GPa, and aged them: it put a vacancy (neutral, and +2) or a proton at each O, or a hydride beside each metal atom, relaxed, undid that and relaxed again, and kept any form that was over 0.04 eV lower with no O–O or metal–metal bond. A wider search can still find lower ones. A sputtered or ALD film isn't made so, and its structure may differ.", "known_errors": "An initial-state shift can have the wrong sign beside a defect: in our first 450 or so defects, r²SCAN's hole added 0.4 to 1.0 eV at a hydroxyl, and took 0.3 to 1.0 eV from a metal with trapped electrons, 0.2 ± 0.1 from a hydride's metal and 0.1 ± 0.2 from an O beside a vacancy. Beside a charged defect that was alone, with no free carriers, the shifts would be roughly 0.2 eV higher for each positive charge and lower for each negative one, which can be 100% of them, and that isn't added. The few drawn atoms leave the zero of the shifts with a hole unsure by about 0.04 eV, or 8% of a shift of 0.5 eV. In five defects' cells, a cutoff of 600 eV or four k-points moved r²SCAN's shifts by at most 0.01 eV, or 2% of their mean size. Between gases, such shifts were within about 5% of those of PySCF with all electrons, though each metal had only two or three gases. No larger cell was tried, and no second code has repeated a film.", "lab_check": "Against hydroxyls' measured O 1s shifts in eight crystalline hydroxides and oxyhydroxides, r²SCAN's were 14% (0.16 eV) off on average, mostly too small, which passes our bar of 25%. LAK's and HSE06's were 12% off. In amorphous InGaZnO₄, ZnGa₂O₄ and ZnAl₂O₄, seven separations of O 1s from a metal's line, less the same in that metal's own oxide, were 92% (0.23 eV) off in r²SCAN, which misses that bar, though the sources themselves scatter by 0.1 to 0.3 eV. The shifts of metal–metal bonds in GaSe and InSe had the right sign and were 33% too small, but are too few for a test. No shift at a vacancy or a hydride was checked.", "series": "XPS shifts: single H atoms in oxygen vacancies in amorphous Ga–Zn oxide (Ga:Zn = 2:1)", "cell": {"name": "cell 4, site 161", "atoms_with_no_defect": "Ga48 Zn24 O96", "side_Å": 12.8, "film's_density_g/cm³": 5.08}, "charge": "+1", "hydrogen_is": "H on metal", "metals_about_the_vacant_site_in_the_perfect_film": "Ga2Zn", "atoms_within_4_Å_of_the_defect_or_described_below,_by_their_numbers_in_this_cell,_xyz_in_Å": "the vacant site: -1.08 0.52 0.66; H 167: 0.00 0.00 0.00; Ga 42: -0.88 -0.88 -0.90; Zn 66: 2.03 -0.39 -0.13; O 121: 1.57 0.92 1.18; Zn 69: -3.34 1.22 1.23; Ga 30: 0.40 1.17 2.53; O 111: -2.28 0.07 -1.62; Ga 39: -0.95 3.14 0.49; O 86: -0.67 -0.22 3.18; O 78: -0.66 2.62 2.25; O 145: -1.05 -2.49 -0.10; O 132: 1.89 0.73 -1.82; O 80: -0.13 2.59 -1.05; O 165: -2.77 2.80 0.42; O 74: -0.02 -1.32 -2.56; O 144: -4.04 -0.41 0.50; Zn 56: -1.51 1.77 -2.23; O 149: 1.95 -2.47 1.03; Ga 6: 0.85 0.20 -3.24; Ga 21: 1.65 2.55 -1.58; O 77: -3.54 0.95 3.15; O 95: 3.03 -1.66 -1.30; Ga 8: -4.04 -0.34 -1.38; O 143: -2.54 -2.40 2.46; Ga 24: -2.15 0.43 4.24; Ga 45: -1.18 -3.24 1.63; Zn 55: 2.68 2.55 1.29; Ga 14: -4.00 -2.05 1.37", "about_this_form": ["The perfect film here is a lower form of the cell, to which the search for this defect led, though the drawn atoms are the first form's."], "atoms": [{"line": "O 1s of atom 165", "is": "the most changed O within 4 Å", "neighbours_(and_how_many_O_each_metal_has)": "Ga at 1.85 Å (4 O), Zn at 1.87 Å (3 O), Zn at 1.96 Å (4 O)", "from_the_defect_Å": 2.86, "in_the_perfect_film": "Ga at 1.84 Å (4 O), Zn at 1.91 Å (4 O), Zn at 1.94 Å (4 O)", "moved_from_there_Å": 0.07, "initial-state_shift_in_r²SCAN_eV": 0.1, "of_which_the_change_from_the_perfect_film_eV": 0.61, "shift_with_the_hole_eV": {"r²SCAN": 0.05, "LAK": 0.05, "HSE06": 0.02}}, {"line": "Ga 2p of atom 42", "is": "the nearest metal to an H on metal", "neighbours": "O at 1.81, 1.84 and 1.91 Å; H at 1.54 Å; nearest metal Zn at 3.03 Å", "from_the_defect_Å": 1.54, "in_the_perfect_film": "O at 1.81, 1.83, 1.85 and 2.00 Å; nearest metal Zn at 2.97 Å", "moved_from_there_Å": 0.34, "initial-state_shift_in_r²SCAN_eV": 0.17, "of_which_the_change_from_the_perfect_film_eV": -0.16, "shift_with_the_hole_eV": {"r²SCAN": 0.05, "LAK": 0.05, "HSE06": 0.04}}], "other_atoms_within_4_Å": {"columns": "the atom (and its neighbours), its distance from the defect in Å, its initial-state shift in r²SCAN, and the change in that from the perfect film, in eV", "rows": ["Zn 66 (4 O and 1 H, was 3 O) 2.07 0.67 0.00", "O 121 (GaZn2) 2.17 -0.17 0.22", "Zn 69 (3 O, was 4 O) 2.44 1.02 1.13", "Ga 30 (4 O, was 5 O) 2.47 0.17 0.42", "O 111 (Ga2Zn) 2.62 0.11 0.14", "Ga 39 (4 O) 2.63 0.17 0.34", "O 86 (Ga3) 2.66 0.94 0.48", "O 78 (Ga2Zn) 2.67 0.10 0.51", "O 145 (Ga3) 2.71 -0.01 -0.09", "O 132 (Ga2Zn) 2.73 0.01 0.01", "O 80 (Ga2Zn) 2.80 0.12 0.15", "O 74 (Ga3) 2.88 0.59 0.02", "O 144 (Ga2Zn) 3.11 0.42 0.34", "Zn 56 (4 O) 3.18 -0.50 -0.06", "O 149 (Ga2Zn, was Ga2) 3.32 -0.08 0.34", "Ga 6 (4 O) 3.36 0.20 -0.01", "Ga 21 (4 O) 3.42 0.20 0.08", "O 77 (Ga2Zn) 3.53 0.68 0.25", "O 95 (GaZn3) 3.69 0.27 -0.12", "Ga 8 (4 O) 3.70 -0.08 0.10", "O 143 (Ga2Zn) 3.73 -0.52 0.10", "Ga 24 (4 O) 3.74 0.74 0.29", "Ga 45 (4 O) 3.81 0.00 0.05", "Zn 55 (4 O) 3.91 -0.01 0.14", "Ga 14 (4 O) 3.96 -0.33 0.07"]}, "initial-state_shifts_in_r²SCAN_of_the_cell's_95_O": {"mean_change_from_the_perfect_film_of_the_14_within_4_Å_eV": 0.21, "greatest_eV": {"here": 1.01, "at_the_same_sites_in_the_perfect_film": 1.06}, "number_over_+0.8_eV": {"here": 7, "at_the_same_sites_in_the_perfect_film": 5}}, "rough_addition_to_the_shifts_beside_the_defect_if_it_were_alone,_with_no_background_or_free_carriers,_as_a_point_charge_in_the_film's_calculated_static_permittivity_eV": 0.25, "mean_seconds_for_one_hole_on_16_vCPUs,_with_the_last_two_starting_from_r²SCAN's_orbitals": {"the start in PBEsol": 257, "r²SCAN": 278, "LAK": 346, "HSE06": 2686}, "run_times": ["r²SCAN ground state, with core levels and field gradients, in VASP, 2 runs (168 atoms): 499 to 548 s each on 16 vCPUs (Intel Xeon).", "single points with a core hole in r²SCAN, then LAK, then HSE06, in VASP, 2 runs (168 atoms): 3,547 to 3,590 s each on 16 vCPUs (AMD EPYC).", "LAK ground state, with core levels and field gradients, in VASP (168 atoms): 460 s on 16 vCPUs (Intel Xeon).", "HSE06 ground state, with core levels and field gradients, in VASP (168 atoms): 4,123 s on 16 vCPUs (AMD EPYC)."]}